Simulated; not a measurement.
{"formula": "Bi2ZnCrO6", "space_group": "Cm", "property": "band gap", "method": {"name": "HSE06, without phonons or spin–orbit coupling, but for the values that name the coupling", "program": "dft", "known_error": "In our tests on 44 magnetic insulators of 3d metals, HSE06 missed the measured gap, mostly an edge of absorption, by 0.7 eV on average, and was usually too wide."}, "notes": ["Whether the gap is direct is judged in the zone of the magnetic cell, which is twice as large as the crystal's primitive cell and folds its bands.", "That is with the moments along c, and is only an estimate, since a magnet's band edges may be other states in the two methods.", "The remaining notes are on the crystal's structure and ground state.", "r²SCAN+U can choose the wrong magnetic order, or give one to a crystal that really has none."], "values": {"band_gap_eV": 2.34, "gap_type": "indirect, but nearly direct", "least_direct_gap_eV": 2.36, "band_gap_with_spin_orbit_eV": 2.31, "sizes_of_the_largest_moments_within_atomic_spheres_μB": {"Cr": 1.6}}, "structure": {"cell": {"a": 7.491, "b": 7.745, "c": 5.676, "beta": 128.7}, "sites": [["Bi", "4b", 0, 0.2286, 0], ["Zn", "2a", 0.4852, 0, 0.4655], ["Cr", "2a", 0.9248, 0, 0.3808], ["O", "2a", 0.0972, 0, 0.7745], ["O", "2a", 0.1541, 0, 0.321], ["O", "2a", 0.638, 0, 0.2645], ["O", "2a", 0.7406, 0, 0.8858], ["O", "4b", 0.3993, 0.2484, 0.307]], "relaxed_in": "r²SCAN+U (U = 1 eV on Cr)", "starting_structure": "a calculated one from the Alexandria database"}, "ground_state": {"method": "r²SCAN+U", "program": "dft", "energy_above_hull_meV_per_atom": 88, "band_gap_eV": 1.01, "band_gap_with_spin_orbit_eV": 0.98, "magnetic_order": "antiferromagnetic"}, "notes_on_the_results": {"notes": ["The gap with spin–orbit coupling is HSE06's, less the 0.03 eV that the coupling takes from the gap in r²SCAN+U on this structure."]}, "run_times": {"this_property": ["HSE06 single point with band energies (20 atoms, 32 k-points, bands at 1 k-point, spin-polarised): 57 s on 16 vCPUs (AMD EPYC)."]}}